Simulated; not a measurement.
{"formula": "CuHg2AlTe4", "space_group": "Pmn2_1", "property": "large polarons", "method": {"name": "r²SCAN+rVV10, by Fröhlich's model and Feynman's solution of it, from the band masses, the Born charges and the vibrations at Γ, with the response to a field in r²SCAN", "program": "dft", "known_error": "In our tests on six simple semiconductors and halides, the electrons' coupling lay within 20% of the value that follows from measurements in five (listed by Devreese, arXiv:cond-mat/0004497) and was half of it in CuCl (whose measured phonon we took from memory), and holes, edges of d or f bands and compounds of Pb, Bi or Po weren't tested."}, "notes": ["Spin–orbit coupling is left out. Where an edge is made of the levels of Hg or Te, other than s levels, it can change that carrier's mass severalfold, and the other values change with the mass.", "Masses are in electron masses, at the polar phonons' energy from each band edge, and α is the Fröhlich coupling. The model leaves out short-range forces, which can trap a carrier whatever its α.", "The remaining notes are on the crystal's structure and ground state.", "The ground state's two gaps alone don't show whether spin–orbit coupling has inverted the bands.", "r²SCAN+rVV10 puts Cu's and Ag's filled d levels too high, so such a compound's gap is typically 0.6 to 1.1 eV too narrow, and can close.", "With spin–orbit coupling a gap in r²SCAN+rVV10 is usually too narrow, unless the bands are inverted, so it needn't be nearer the real one than the gap without."], "caution": "Some of these results are doubtful; see the notes after them.", "structure": {"cell": {"a": 8.758, "b": 7.67, "c": 7.291}, "sites": [["Cu", "2a", 0, 0.1577, 0], ["Hg", "4b", 0.2475, 0.3282, 0.4918], ["Al", "2a", 0, 0.8324, 0.4999], ["Te", "2a", 0, 0.1446, 0.6475], ["Te", "2a", 0, 0.8524, 0.1398], ["Te", "4b", 0.244, 0.3191, 0.1053]], "relaxed_in": "r²SCAN+rVV10", "starting_structure": "a calculated one from the Alexandria database"}, "values": {"electron_frohlich_coupling": null, "electron_polaron_binding_meV": null, "electron_polaron_mass_m_e": null, "hole_frohlich_coupling": null, "hole_polaron_binding_meV": null, "hole_polaron_mass_m_e": null, "mean_longitudinal_polar_phonon_meV": null}, "ground_state": {"method": "r²SCAN+rVV10", "program": "dft", "energy_above_hull_meV_per_atom": 7, "magnetic_order": "none"}, "notes_on_the_results": {"notes": ["A polar vibration is so soft that the coupling depends on small errors in the forces. The lowest polar one lies at 23 cm⁻¹, and its kinetic energy is 62% Hg and 33% Te. Adding (2.5 meV)² to the square of each vibration's energy changes the coupling by more than our limit of 8%.", "ε∞ is 10.68 and ε₀ is 15.4, and 1/ε∞ − 1/ε₀, as a mean over directions, is 0.0286. The longitudinal polar modes that screen most lie between 4 and 38 meV. One mean stands for them only roughly. Of all this, only ε∞ counts as a value.", "Electrons, at Γ: the conductivity mass is 0.057, and α uses ⟨√m⟩² = 0.057. Summed over the polar modes, α is 0.24, and with a mean phonon of 13 meV the length √(ħ/2mω) is 71.3 Å. The polaron is bound by 3.1 meV, and its mass is 0.060. None of these numbers for the electrons counts as a value, since they rest on that soft vibration.", "Holes, at Γ: the conductivity mass is 0.25, and α uses ⟨√m⟩² = 0.37, over 2 bands. Summed over the polar modes, α is 0.56, and with a mean phonon of 14 meV the length √(ħ/2mω) is 27.6 Å. The polaron is bound by 7.8 meV, and its mass is 0.31. With the band's anisotropy, the coupling is taken to add to the polaron's mass as α = 1.22 would in a round band. By direction and band, the masses run from about 0.059 to 1.2 or more, so one mass stands for them only roughly. None of these numbers for the holes counts as a value, since they rest on that soft vibration.", "The lowest vibration at Γ, at 20 cm⁻¹, is too near zero to tell whether the crystal would distort.", "With so narrow a calculated gap, ε∞ and a light band's mass can be far off, and the polarons' values with them."]}, "run_times": {"this_property": ["r²SCAN+rVV10 finite-difference Γ-point phonons with their ground state (16 atoms, 96 k-points): 8.4 min on 16 vCPUs (AMD EPYC).", "r²SCAN DFPT permittivity and Born charges with their ground state (16 atoms, 96 k-points, further k-points of its own for the field's response): 2.9 min on 16 vCPUs (AMD EPYC).", "r²SCAN+rVV10 single point with band energies (16 atoms, 48 k-points, bands at 56 k-points): 27 s on 16 vCPUs (AMD EPYC).", "Together these used 3.1 vCPU-hours."]}}